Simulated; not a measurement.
{"formula": "BaSrCu3AmO6", "space_group": "P4mm", "property": "band gap", "method": {"name": "HSE06, without phonons or spin–orbit coupling", "program": "our DFT code", "known_error": "We have no test on such magnets, and in our tests on four magnetic dioxides of actinides HSE06 missed the measured gap by 0.3 eV on average."}, "notes": ["Whether the gap is direct is judged in the zone of the magnetic cell, which is twice as large as the crystal's primitive cell and folds its bands.", "With americium this gap may depend on the code: in our one test, of its diiodide, VASP's was 0.4 eV narrower than our DFT code's.", "HSE06 with spin–orbit coupling isn't set up here for magnets.", "Spin–orbit coupling, which is left out, splits a partly filled f shell, and may change this gap markedly.", "The remaining notes are on the crystal's structure and ground state.", "Nearly all the compounds of Am from which the hull is built are copies of like elements' compounds, so a missing competing phase is likelier than usual.", "r²SCAN binds monovalent Cu in oxides too weakly against divalent Cu and the metal, by about 0.1 eV for each Cu atom in our test against measurement. So it makes Cu₂O unstable against CuO and Cu, though the real one is stable.", "A partly filled 5f shell has several states in r²SCAN, and a calculation can end in one that is up to 0.1 eV per atom above the lowest, with another gap and another ranking of the magnetic orders. In our tests against measurement, r²SCAN bound trivalent americium too weakly, by about 0.8 eV for each Am atom, and tetravalent by 0.4. So it can make americium divalent where it really isn't.", "The ground state's moments on americium are the spins alone, without the orbital moments that spin–orbit coupling brings. In trivalent americium, the usual kind, the orbital moment cancels the spin, so americium may really have no moment.", "r²SCAN puts the filled 5f levels of americium too high and the empty ones too low, which can close a gap.", "Without a U, r²SCAN can turn an insulating oxide or halide with moments into a metal.", "r²SCAN can give a metal moments that are too large, or that the real one lacks, and can choose the wrong order."], "values": {"band_gap_eV": 1.82, "gap_type": "indirect", "least_direct_gap_eV": 2.05, "band_gap_with_spin_orbit_eV": null}, "structure": {"cell": {"a": 3.848, "c": 11.754}, "sites": [["Ba", "1a", 0, 0, 0], ["Sr", "1a", 0, 0, 0.3883], ["Cu", "1b", 0.5, 0.5, 0.1959], ["Cu", "1b", 0.5, 0.5, 0.5417], ["Cu", "1b", 0.5, 0.5, 0.8261], ["Am", "1a", 0, 0, 0.6857], ["O", "1b", 0.5, 0.5, 0.0428], ["O", "1b", 0.5, 0.5, 0.3483], ["O", "2c", 0.5, 0, 0.556], ["O", "2c", 0.5, 0, 0.8124]], "relaxed_in": "r²SCAN", "starting_structure": "a guess, made by putting other elements into another crystal's structure, with its cell estimated from like compounds, by learned potentials and a fit to DFT's volumes"}, "ground_state": {"method": "r²SCAN", "program": "our DFT code", "energy_above_hull_meV_per_atom": 46, "band_gap_eV": 0.0, "band_gap_with_spin_orbit_eV": 0.0, "magnetic_order": "antiferromagnetic"}, "notes_on_the_results": {"notes": ["The structure was relaxed as a metal's, since r²SCAN leaves it no gap.", "The remaining notes are on the crystal's structure and ground state.", "Two compounds that might be among its lowest competing phases, Ba₈Sr₂Cu₁₅Am₅O₃₅ (structure by analogy, space group Pmm2, with 65 atoms in its primitive cell) and Ba₅Sr₂Cu₅Am₈O₂₅ (structure by analogy, space group Pbam, with 90 atoms in its primitive cell), went uncalculated, so the energy above the hull may be too low.", "Spin–orbit coupling takes the ground state's density of states at the Fermi level from 0.11 to 0.27 per eV per atom."]}, "run_times": {"this_property": ["Our DFT code, HSE06 single point with band energies, 2 runs (24 atoms, 64 k-points, bands at 4 k-points, spin-polarised): 14 to 25 min each on 32 vCPUs (Intel Xeon).", "Our DFT code, PBEsol+U single point, 2 runs (24 atoms, 9 k-points, spin-polarised): 19 to 22 s each on 4 vCPUs (AMD EPYC).", "Our DFT code, PBEsol+U search for the lowest filling of the orbitals (24 atoms, 9 k-points, spin-polarised, light settings): 36 s on 4 vCPUs (AMD EPYC).", "Together these used 21 vCPU-hours."]}}